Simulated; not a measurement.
{"formula": "Tl2NdSmSe4", "space_group": "P2/m", "property": "refractive index and optical absorption", "method": {"name": "r²SCAN+rVV10 by independent particles, moved to HSE06's gap, without excitons, local fields, phonons or spin–orbit coupling", "program": "our DFT code", "known_error": "We have no test with 4f electrons held in the core, and in our tests on 54 other crystals with direct gaps over 1.2 eV, it missed the refractive index measured below the gap by 3% on average."}, "notes": ["If p, d or f levels of Tl form a band edge, spin–orbit coupling mixes them, which can brighten a weak or forbidden transition, though not one that parity forbids, and can shrink the spread between polarisations. The 4f electrons of Nd and Sm are held in the core, so every transition from or to them is missing, and the real crystal can absorb light below these onsets.", "The onsets share the error of HSE06's gap. In our tests on six semiconductors with 4f electrons in the core, HSE06's gap was narrower than the measured one, mostly an edge of absorption, by 0.35 eV on average and by up to 0.6.", "Coordinates of k are in the reciprocal axes of the conventional cell.", "The remaining notes are on the crystal's structure and ground state.", "Nd and Sm are calculated as trivalent, with their 4f electrons held in the core, so those moments and levels are left out. Their PAW files are pslibrary's, regenerated with an added f projector that was set by agreement with VASP.", "Sm's empty 4f level may really lie below the conduction band, and narrow the gap.", "The gap in r²SCAN+rVV10 is typically 20 to 30% too narrow, by our tests.", "The ground state's values with spin–orbit coupling are our DFT code's without it, plus the changes that VASP finds in r²SCAN, since our DFT code can't add it with our PAW files that hold 4f electrons in the core."], "values": {"refractive_index_at_long_wavelengths": 2.73, "electronic_permittivity": 7.48, "refractive_index_at_589_nm": 3.0, "refractive_index_at_589_nm_by_polarisation": {"along b": 2.98, "along a": 2.98, "perpendicular to the ab plane": 3.04}, "birefringence_at_long_wavelengths": 0.048, "birefringence_at_589_nm": 0.062, "abbe_number": null, "onset_of_direct_absorption_at_1_per_μm_eV": 2.66, "onset_above_band_gap_eV": 1.05, "onset_of_direct_absorption_at_10_per_μm_eV": 3.43, "direct_absorption_at_589_nm_per_μm": 0, "efficiency_of_an_ideal_solar_cell_0.5_μm_thick_by_direct_absorption_percent": 5.3}, "structure": {"cell": {"a": 7.357, "b": 4.247, "c": 8.054, "beta": 107.72}, "sites": [["Tl", "1a", 0, 0, 0], ["Tl", "1e", 0.5, 0.5, 0], ["Nd", "1f", 0, 0.5, 0.5], ["Sm", "1g", 0.5, 0, 0.5], ["Se", "2m", 0.2407, 0, 0.7129], ["Se", "2n", 0.2659, 0.5, 0.2886]], "relaxed_in": "r²SCAN+rVV10", "starting_structure": "a calculated one from the Alexandria database"}, "ground_state": {"method": "r²SCAN+rVV10", "program": "our DFT code", "energy_above_hull_meV_per_atom": 1, "magnetic_order_without_4f_moments": "none"}, "notes_on_the_results": {"notes": ["Every transition is moved up by 0.33 eV, which makes the least direct gap 1.75 eV, as in HSE06. The band gap in HSE06 is 1.62 eV, and without phonons nothing is absorbed between the two.", "The transition across r²SCAN+rVV10's least direct gap, at the zone-boundary point k = (0, 0, 0.5), is forbidden or nearly so: its Kane energy 2|p|²/m is under 0.01 eV. The first transition at that point whose mean Kane energy is 1 eV or more lies 1.68 eV higher.", "Direct absorption that is under 1 per μm, but can still matter in a thick piece, begins at the least direct gap of 1.75 eV.", "Some polarisation reaches 1 per μm at 2.62 eV, and at 2.76 eV all of them do, a spread of 0.14 eV. The first polarisation lies nearly perpendicular to the ab plane and the last along b, 90° apart.", "Up to 9 eV, the mean ε₂, smoothed by 0.1 eV, has peaks of 13 at 3.8 eV, 15 at 5.0 eV and 3.4 at 8.2 eV.", "The mean index rises by 0.2769 from 656 to 486 nm, for an Abbe number of 7.2, which doesn't count, since the crystal absorbs at or near those wavelengths.", "Sunlight (AM1.5G) offers 24.9 mA/cm² above the band gap of 1.62 eV, of which a film 500 nm thick on a mirror, with no reflection at its front, absorbs 4.6 by direct transitions. With only the radiative loss of a perfect absorber with that gap, a film's efficiency would be 5.3%."]}, "run_times": {"this_property": ["Our DFT code, HSE06 single point with band energies (8 atoms, 72 k-points, bands at 4 k-points): 1.9 min on 16 vCPUs (AMD EPYC).", "Our DFT code, r²SCAN+rVV10 single point with independent-particle optics (8 atoms, 72 k-points, 36-point k-mesh for the optics, 109 bands, k·p interpolation between the k-points): 1.8 min on 4 vCPUs (Intel Xeon).", "Our DFT code, r²SCAN+rVV10 single point with independent-particle optics (8 atoms, 72 k-points, 1 k-point for the optics, 24 empty bands): 31 s on 4 vCPUs (Intel Xeon).", "Together these used 39 vCPU-minutes."]}}